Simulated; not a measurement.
{"formula": "La2Ni4AlSi3", "space_group": "P-4m2", "property": "plasma frequency and Fermi velocity", "method": {"name": "r²SCAN", "program": "The DFT code and BoltzTraP2 26.3.1", "known_error": "In our tests on 28 metals, its plasma frequencies missed the measured ones by 13% in the median and were mostly too high, most of all in the magnets Fe and FeSn, at 1.7 and 2.6 times the measured."}, "notes": ["BoltzTraP2 interpolated the bands from 780 irreducible k-points. The sums over the Fermi surface are at 300 K, without spin–orbit coupling. The plasma frequency is Drude's, unscreened. All electrons are taken to have one mean free path λ, which isn't calculated. Correlations that make electrons heavier are left out."], "values": {"plasma_frequency_eV": 3.84, "rms_fermi_velocity_1e5_m_per_s": 3.65, "resistivity_times_mean_free_path_1e-16_ohm_m2": 13.2, "lowest_plasma_frequency_eV": 2.27, "highest_plasma_frequency_eV": 4.42, "resistivity_times_mean_free_path_along_best_axis_1e-16_ohm_m2": 10.0, "resistivity_times_mean_free_path_along_worst_axis_1e-16_ohm_m2": 36.1}, "structure": {"cell": {"a": 4.09, "c": 9.792}, "sites": [["La", "2g", 0, 0.5, 0.247], ["Ni", "1a", 0, 0, 0], ["Ni", "1b", 0.5, 0.5, 0], ["Ni", "2g", 0, 0.5, 0.6322], ["Al", "1c", 0.5, 0.5, 0.5], ["Si", "1d", 0, 0, 0.5], ["Si", "2g", 0, 0.5, 0.8803]], "relaxed_in": "r²SCAN", "starting_structure": "a calculated one from the Alexandria database"}, "ground_state": {"method": "r²SCAN", "program": "dft", "energy_above_hull_meV_per_atom": 15, "magnetic_order": "none"}, "notes_on_the_results": {"notes": ["The plasma frequency is 4.42 eV in the ab plane and 2.27 along c, with a root mean square of 3.84. On their own k-mesh, these sums have 0.69 states per eV and atom at the Fermi level.", "The resistivity times λ is 10.0 × 10⁻¹⁶ Ω m² in the ab plane and 36.1 along c, with a harmonic mean of 13.2."]}, "run_times": {"this_property": ["r²SCAN single point with band energies (10 atoms, 256 k-points, bands at 56 k-points): 21 s on 4 vCPUs (AMD EPYC).", "r²SCAN single point with band energies, 6 runs (10 atoms, 256 k-points): from 14 s (bands at 315 k-points) to 36 s (bands at 780 k-points) on 16 vCPUs (AMD EPYC), summing to 2.3 min.", "BoltzTraP2, band interpolation and Boltzmann transport, 4 runs (10 atoms, 8 bands): from 4 s (56 irreducible k-points) to 10 s (780 irreducible k-points) on 4 vCPUs (AMD EPYC), summing to 23 s.", "Together these used 40 vCPU-minutes."]}}